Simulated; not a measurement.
{"formula": "BaLa2O4", "space_group": "Cmcm", "property": "spin–orbit splittings at the band edges", "method": {"name": "r²SCAN with spin–orbit coupling", "program": "dft", "known_error": "In our tests on 11 semiconductors with no atom heavier than tellurium, r²SCAN's split-off energies were typically 5% under the measured ones (in Carrier and Wei, arXiv:cond-mat/0403409), while its gaps are usually too narrow, and its spin splittings have had only one test against measurement (Sakano et al., arXiv:1205.3005)."}, "notes": ["The bands, and so the gap, were made self-consistent with spin–orbit coupling, with no atom moved.", "The crystal has an inversion, which with time reversal keeps every level twofold, so no band's spins are split.", "Coordinates of k are in the reciprocal axes of the conventional cell.", "The remaining notes are on the crystal's structure and ground state.", "The gap in r²SCAN is typically 20 to 30% too narrow, by our tests."], "caution": "The crystal's structure or ground state is in some doubt; see the notes after the results.", "structure": {"cell": {"a": 3.632, "b": 12.032, "c": 11.789}, "sites": [["Ba", "4c", 0, 0.1131, 0.25], ["La", "8f", 0, 0.3674, 0.0729], ["O", "4a", 0, 0, 0], ["O", "4c", 0, 0.4585, 0.25], ["O", "8f", 0, 0.2628, 0.6053]], "relaxed_in": "r²SCAN", "starting_structure": "a calculated one from the Alexandria database"}, "values": {"r²SCAN_gap_without_the_coupling_eV": 3.06, "r²SCAN_gap_with_the_coupling_eV": 3.06, "valence_top_at": "Γ", "conduction_bottom_at": "zone-boundary point k = (0, 1, 0)", "valence_spin_splitting_meV": 0, "valence_spin_splitting_coefficient_α_eV_Å": 0, "conduction_spin_splitting_meV": 0, "conduction_spin_splitting_coefficient_α_eV_Å": 0}, "ground_state": {"method": "r²SCAN", "program": "dft", "energy_above_hull_meV_per_atom": 40, "magnetic_order": "none"}, "notes_on_the_results": {"notes": ["Without the coupling, neither edge is a threefold level that lies clear of the other bands, so no split-off energy is given.", "The remaining notes are on the crystal's structure and ground state.", "The crystal lies 40 meV per atom above another structure of this formula, one from the Materials Project in space group Pnma."]}, "run_times": {"this_property": ["r²SCAN+SOC single point with band energies (14 atoms, 48 k-points, with a search for the band edges over many further k-points): 29 s on 16 vCPUs (AMD EPYC)."]}}